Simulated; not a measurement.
{"formula": "Rb3SbS4", "space_group": "Pnma", "property": "relaxed structure and formation energy", "method": {"name": "r²SCAN+rVV10", "program": "dft", "known_error": "On compounds with a large volume per atom in our tests, it missed measured formation enthalpies by 0.06 eV per atom and volumes by 1.7% on average. Its competing phases and elements may have used one too. Put on one zero, their energies agreed within 0.13 meV per atom in nine of ten, but about one magnetic run in fifty ended in another state."}, "notes": ["A learned potential took the relaxation's first steps, and DFT finished it. No distortion of lower symmetry was looked for, except any that an order of spins or orbitals brings, so the crystal may be unstable against one.", "The values with spin–orbit coupling rest on a further run, with no atom moved. All the others leave it out.", "The hull is built from a list of measured and predicted phases of these elements, in the same method. Most of those were relaxed by a learned potential and then loosely by DFT, which in a few left the potential's cell as it was.", "A label such as Rb1 counts that element's sites, in the structure's order.", "The formation energy is relative to bcc Rb, rhombohedral Sb and orthorhombic S₈.", "The gap in r²SCAN+rVV10 is typically 20 to 30% too narrow, by our tests."], "values": {"formation_energy_eV_per_atom": -1.087, "energy_above_hull_meV_per_atom": 0, "cohesive_energy_eV_per_atom": 3.29, "band_gap_eV": 2.56, "gap_is_direct": true, "least_direct_gap_eV": 2.56, "density_g_per_cm3": 3.28, "volume_Å3_per_atom": 32.03, "magnetic_order": "none", "formation_energy_with_spin_orbit_eV_per_atom": -1.084, "band_gap_with_spin_orbit_eV": 2.56, "least_direct_gap_with_spin_orbit_eV": 2.56, "dimensions_of_bonding": 3, "is_polar": false, "nearest_neighbours_Å": {"Sb–S": 2.33, "Rb–S": 3.21}, "neighbours": {"Rb1": "7 S at 3.21 to 3.79 Å [2 more S at 4.54 Å]", "Rb2": "7 S at 3.32 to 3.66 Å", "Sb": "4 S (2 at 2.33, 1 at 2.34 and 1 at 2.35 Å) [SbS₄ tetrahedron]", "S1": "1 Sb at 2.35 Å and 6 Rb at 3.41 to 3.66 Å", "S2": "1 Sb at 2.34 Å and 5 Rb (1 at 3.21, 2 at 3.32 and 2 at 3.36 Å)", "S3": "1 Sb at 2.33 Å and 5 Rb at 3.41 to 3.79 Å"}, "shortest_distances_of_other_pairs_Å": {"Rb–Sb": 3.92, "Rb–Rb": 3.93}, "lowest_mixture_of_other_formulas": [{"formula": "Rb3SbS3", "space_group": "P2_13", "share_of_atoms": 0.656, "formation_energy_eV_per_atom": -1.165, "structure_is_from": "the Materials Project"}, {"formula": "Rb2S5", "space_group": "P2_12_12_1", "share_of_atoms": 0.219, "formation_energy_eV_per_atom": -0.74, "structure_is_from": "the Materials Project"}, {"formula": "RbSbS2", "space_group": "P-1", "share_of_atoms": 0.125, "formation_energy_eV_per_atom": -0.873, "structure_is_from": "the Materials Project"}], "energy_above_that_mixture_meV_per_atom": -51}, "measured": ["Measured at an unlisted temperature: a = 9.602 Å, b = 11.161 Å and c = 9.773 Å (Zeitschrift für Kristallographie 211, 636, 1996; COD 8103942). The relaxed volume is 2.1% smaller. In the measured cell, the relaxed fractional coordinates put every atom within 0.05 Å of its measured place.", "Measured: volume 32.73 Å³/atom (diffraction)."], "structure": {"cell": {"a": 9.541, "b": 11.051, "c": 9.721}, "sites": [["Rb", "4c", 0.1408, 0.25, 0.0845], ["Rb", "8d", 0.0547, 0.5428, 0.2969], ["Sb", "4c", 0.2206, 0.25, 0.5188], ["S", "4c", -0.0014, 0.25, 0.4138], ["S", "4c", 0.191, 0.25, 0.7576], ["S", "8d", 0.159, 0.5743, 0.9583]], "relaxed_in": "r²SCAN+rVV10", "before_relaxation": {"source": "a measured one from the Crystallography Open Database", "space_group": "Pnma", "cell": {"a": 9.602, "b": 11.161, "c": 9.773}, "sites": [["Rb", "4c", 0.1438, 0.25, 0.0827], ["Rb", "8d", 0.0541, 0.5434, 0.2954], ["Sb", "4c", 0.2205, 0.25, 0.5173], ["S", "4c", 0.0017, 0.25, 0.4129], ["S", "4c", 0.1926, 0.25, 0.7536], ["S", "8d", 0.1611, 0.577, 0.9567]]}}, "notes_on_the_results": {"notes": ["Only estimates put some other structures of this formula higher, so one may still be lower. They rest on stored DFT results in the DFT code's r²SCAN, shifted by a fit to the scale of the DFT code's r²SCAN+rVV10. Only the shift depends on structures that a learned potential relaxed. The nearest are in space groups Cmc2_1 and P-42_1c, and are estimated to lie about 10 and 15 meV per atom higher.", "The relaxed crystal is itself among the listed phases, one from the Materials Project, and the Materials Project or the COD lists a sample in its space group.", "No moments survive from a start with parallel spins.", "The band gap is direct, at Γ."]}, "run_times": {"relaxation_and_ground_state": ["The learned potential PET-MAD, first guess at the structure, which DFT may not use (32 atoms): 14 s on 4 vCPUs (AMD EPYC).", "r²SCAN+rVV10 single point, 2 runs (32 atoms): 15 s (36 k-points) and 18 s (8 k-points, spin-polarised) on 16 vCPUs (AMD EPYC).", "r²SCAN+rVV10 single point (32 atoms, 8 k-points): 26 s on 4 vCPUs (AMD EPYC).", "r²SCAN+rVV10 relaxation (32 atoms, 8 k-points, 5 steps): 15 s on 16 vCPUs (AMD EPYC).", "r²SCAN+rVV10 single point with band energies, 2 runs (32 atoms, 8 k-points): 11 s (bands at 4 k-points) and 45 s (bands at 46 k-points) on 16 vCPUs.", "r²SCAN+rVV10+SOC single point with band energies (32 atoms, 8 k-points, bands at 11 k-points): 36 s on 16 vCPUs (AMD EPYC).", "Together these used 40 vCPU-minutes."]}}